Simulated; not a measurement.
{"formula": "Ca2PdPt4Si3", "space_group": "P-4m2", "property": "optical response and colour of a metal", "method": {"name": "r²SCAN", "program": "dft", "known_error": "In our tests on 21 metals, its reflectance near 633 nm missed the measured one by 4 percentage points in the median, but by 19 to 28 in copper, TiN and AuAl₂, and in an earlier test by 38 in VN."}, "notes": ["The spectrum is that of independent particles, without local fields or spin–orbit coupling. The free electrons' damping isn't calculated, but taken as 0.1 eV. The transitions between bands are smeared by 0.1 eV, and their lifetimes, which would smooth peaks and dips, are left out.", "A reflectance is a flat surface's at normal incidence, and the colour is that of its mirror reflection in daylight. They and ε are means over polarisations. The film is free-standing and has that mean ε, and the sunlight is AM1.5G. The sphere is far smaller than the wavelength, and a value for a range is a mean over photon energy.", "The lowest plasmon is taken as the first energy at which ε₁ rises through zero with an ε₂ under 2, or under 5 if that zero is sharp. The strongest peak of energy loss can lie far higher. Over 8 eV ε₁ often grazes zero, so the plasmon can be many eV wide, and another zero could have counted. Its energy hasn't been tested against measurement."], "values": {"unscreened_plasma_energy_of_free_electrons_eV": 4.18, "least_unscreened_plasma_energy_over_polarisations_eV": 3.42, "polarisation_of_plasmon_and_onset": "across c", "lowest_plasmon_eV": 15.23, "interband_onset_eV": null, "reflectance_percent": {"450 nm": 46, "550 nm": 54, "633 nm": 59, "650 nm": 58}, "permittivity_at_633_nm": {"ε1": -6.0, "ε2": 17}, "interband_ε2": {"0.5 eV": 87, "0.75 eV": 41, "1 eV": 27, "1.25 eV": 23, "1.5 eV": 19, "2 eV": 16, "3 eV": 8.3, "5 eV": 6.8}, "plasmonic_quality_−ε1/ε2_at_633_nm": 0.35, "colour_CIELAB": {"L*": 79, "a*": 2, "b*": 8, "C*": 9}, "sunlight_absorbed_by_an_opaque_piece_percent": 39, "daylight_through_a_10_nm_film_percent": 32, "width_of_hyperbolic_range_eV": 0.0, "absorption_of_a_small_sphere_in_water_um2_per_um3": {"400 to 700 nm": 23, "700 to 1350 nm": 6.2}, "mean_interband_ε2_from_800_to_2500_nm": 34}, "structure": {"cell": {"a": 4.086, "c": 10.593}, "sites": [["Ca", "2g", 0, 0.5, 0.2438], ["Pd", "1a", 0, 0, 0], ["Pt", "1c", 0.5, 0.5, 0.5], ["Pt", "1d", 0, 0, 0.5], ["Pt", "2g", 0, 0.5, 0.8459], ["Si", "1b", 0.5, 0.5, 0], ["Si", "2g", 0, 0.5, 0.629]], "relaxed_in": "r²SCAN", "starting_structure": "a calculated one from the Alexandria database"}, "ground_state": {"method": "r²SCAN", "program": "dft", "energy_above_hull_meV_per_atom": 93, "magnetic_order": "none"}, "notes_on_the_results": {"notes": ["The free electrons' plasma energy is 4.18 eV (4.5 across c and 3.4 along c). The plasmon is given for light polarised across c, where the crystal conducts best. That polarisation's ε₁ first rises through zero at 2.84 eV, but with an ε₂ of 8.0 that is too damped to count as a plasmon. The lowest zero that is sharp, or has little loss, is the plasmon at 15.23 eV.", "For light polarised across c, the ε₂ of the transitions between bands is already over 1 at 0.3 eV, the lowest energy that is looked at, so no onset is given. A clear window, in which it stays under 1 just above the plasmon, is looked for only where the plasmon lies under 5 eV.", "At 633 nm, depending on the polarisation, it reflects 58% across c and 61% along c, a contrast of 3 points.", "The absorption of a small sphere of it in water has no strong, clear peak between 0.5 and 5 eV, but rises to 57 μm² per μm³ by 5 eV. The sphere's plasmon needs ε₁ near −3.5 and a small ε₂.", "From 6.32 eV to 8 eV, the highest that is looked at, ε₁ is negative for one polarisation and positive for another, and that is the widest of several such stretches. But to count as hyperbolic it has to be larger in size than ε₂ in both, and no such range is 0.05 eV wide. Within that stretch it comes nearest at 6.71 eV, where ε is 0.76 + 4.5i across c and −0.81 + 4.8i along c."]}, "run_times": {"this_property": ["r²SCAN single point with independent-particle optics (10 atoms, 324 k-points, 162-point k-mesh for the optics, 153 bands, k·p interpolation between the k-points): 86 s on 4 vCPUs (AMD EPYC)."]}}